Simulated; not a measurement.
{"formula": "BaNb2Xe5F22", "space_group": "Fmmm", "property": "dielectric response", "method": {"name": "r²SCAN perturbation theory, at 0 K", "program": "dft", "known_error": "In our tests against measurements, in r²SCAN, electronic permittivities under 5, in transition metals' compounds, were typically 10% off (4 crystals), and static ones under 20 were 4% off (85, mostly measured at room temperature)."}, "notes": ["The indices and the reflectance, at normal incidence, hold well below the gap and above the vibrations, and the polarisability is by Clausius and Mossotti's relation. A single permittivity is a mean over directions, and the single index and the reflectance follow from the mean electronic permittivity. The principal indices are listed lowest first, and the birefringence is their spread.", "Tensors have x along a and y in the plane of a and b, and a Born tensor is that of the atom at its site's listed position, with a row for each direction of the field. An element's sites are numbered in the structure's order.", "The listed frequencies are harmonic, at Γ and transverse, with each degenerate set given once. Stability away from Γ wasn't calculated.", "The values leave out spin–orbit coupling.", "The remaining notes are on the crystal's structure and ground state.", "The gap of a halide in r²SCAN is typically 25 to 35% too narrow, by our tests."], "caution": "Some of these results are doubtful; see the notes after them.", "structure": {"cell": {"a": 12.28, "b": 13.81, "c": 13.705}, "sites": [["Ba", "4a", 0, 0, 0], ["Nb", "8d", 0.25, 0, 0.25], ["Xe", "4b", 0, 0, 0.5], ["Xe", "8c", 0, 0.25, 0.25], ["Xe", "8e", 0.25, 0.25, 0], ["F", "8h", 0, 0.3547, 0], ["F", "16m", 0, 0.1786, 0.1216], ["F", "16n", 0.1234, 0, 0.1683], ["F", "16o", 0.185, 0.1161, 0], ["F", "32p", 0.1845, 0.0973, 0.3283]], "relaxed_in": "r²SCAN", "starting_structure": "a calculated one from the Materials Project"}, "values": {"static_permittivity": 6.41, "electronic_permittivity": 2.33, "ionic_permittivity": 4.08, "refractive_index": 1.53, "principal_refractive_indices": [1.471, 1.524, 1.586], "birefringence": 0.115, "reflectance_below_the_gap": 0.044, "electronic_polarisability_Å3_per_formula_unit": 42.7, "static_permittivity_tensor": [[5.38, 0, 0], [0, 7.7, 0], [0, 0, 6.15]], "electronic_permittivity_tensor": [[2.16, 0, 0], [0, 2.52, 0], [0, 0, 2.32]], "born_charges_e": [{"site": "Ba", "mean": 3.33, "tensor": [[3.29, 0, 0], [0, 3.34, 0], [0, 0, 3.38]]}, {"site": "Nb", "mean": 5.09, "tensor": [[5.11, 0, -0.22], [0, 5.16, 0], [-0.17, 0, 5.01]]}, {"site": "Xe1", "mean": 1.79, "tensor": [[1.03, 0, 0], [0, 3.32, 0], [0, 0, 1.02]]}, {"site": "Xe2", "mean": 1.92, "tensor": [[1.07, 0, 0], [0, 1.67, 0.74], [0, 1.07, 3.04]]}, {"site": "Xe3", "mean": 2.1, "tensor": [[1.54, 1.0, 0], [0.71, 3.54, 0], [0, 0, 1.21]]}, {"site": "F1", "mean": -0.9, "tensor": [[-0.53, 0, 0], [0, -1.67, 0], [0, 0, -0.49]]}, {"site": "F2", "mean": -1.0, "tensor": [[-0.5, 0, 0], [0, -0.88, -0.54], [0, -0.73, -1.62]]}, {"site": "F3", "mean": -1.15, "tensor": [[-1.57, 0, -0.79], [0, -0.64, 0], [-0.75, 0, -1.23]]}, {"site": "F4", "mean": -1.09, "tensor": [[-0.87, -0.69, 0], [-0.71, -1.86, 0], [0, 0, -0.54]]}, {"site": "F5", "mean": -1.08, "tensor": [[-0.86, 0.46, 0.34], [0.43, -1.32, -0.58], [0.34, -0.59, -1.05]]}], "infrared_active_frequencies_cm-1": [16, 16, 32, 32, 34, 38, 39, 51, 53, 58, 65, 66, 67, 74, 78, 84, 105, 106, 131, 131, 136, 136, 200, 204, 206, 213, 214, 219, 221, 225, 237, 241, 241, 243, 251, 461, 478, 484, 499, 526, 575, 598, 619, 619, 621], "permittivity_that_each_adds": [0.11, 0.0, 0.15, 0.31, 0.46, 0.0, 0.05, 0.26, 0.14, 0.05, 0.03, 0.02, 0.15, 0.29, 0.0, 0.18, 0.27, 0.31, 0.02, 0.02, 0.03, 0.0, 0.13, 0.16, 0.03, 0.15, 0.04, 0.0, 0.0, 0.02, 0.02, 0.02, 0.02, 0.0, 0.01, 0.07, 0.06, 0.01, 0.04, 0.07, 0.1, 0.09, 0.03, 0.04, 0.09], "other_optical_frequencies_cm-1": [24, 27, 32, 41, 41, 49, 56, 70, 78, 81, 83, 88, 90, 111, 121, 126, 128, 130, 131, 133, 136, 200, 221, 247, 261, 266, 267, 268, 272, 273, 493, 494, 501, 501, 505, 549, 572, 573, 574, 621, 673, 674], "highest_polar_longitudinal_frequency_cm-1": 670}, "ground_state": {"method": "r²SCAN", "program": "dft", "energy_above_hull_meV_per_atom": 0, "magnetic_order": "none"}, "notes_on_the_results": {"notes": ["Of the 4.08 that the ions add to the mean permittivity, 0.46 comes from the vibration at 34 cm⁻¹ (kinetic energy 54% Xe, 31% Ba and 14% F). The lowest vibration that adds 0.1 or more is at 16 cm⁻¹ (71% Xe and 25% F), and adds 0.11. The polar vibrations' mean frequency, weighted by what each adds and taken over inverse squares, is 50 cm⁻¹.", "The lowest optical vibration's kinetic energy is 71% Xe and 25% F, and the highest one's 100% F.", "The lowest frequency is too near zero to tell whether the crystal would distort, since for such a vibration a real one under 20 cm⁻¹ can't be told from an imaginary one.", "The structure's symmetry forbids piezoelectricity."]}, "run_times": {"this_property": ["r²SCAN DFPT Γ-point phonons, permittivity and Born charges with their ground state (30 atoms, 16 k-points, further k-points of its own for the field's response): 48 s on 16 vCPUs (AMD EPYC)."]}}